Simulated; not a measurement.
{"formula": "Na2HgPdF6", "space_group": "P1", "property": "electric field gradients and quadrupole couplings", "method": {"name": "r²SCAN", "program": "dft", "known_error": "These runs use's own PAW data, which differ from the ground state's."}, "notes": ["The gradients are for atoms at rest. Vzz is the tensor's principal value of largest size. A coupling is the size of eQVzz/h, for the isotope's tabulated quadrupole moment Q (Stone, IAEA, INDC(NDS)-0833, 2021). A site's number counts its element's sites in the structure's order.", "Spin–orbit coupling is left out, which can move the gradients at and beside Hg. In our tests it moved some heavy elements' by next to nothing, and Bi's in Bi₂Se₃ by over half.", "We haven't compared a gradient at Hg with measurement, so the known error doesn't cover it.", "The remaining notes are on the crystal's structure and ground state.", "In our tests on compounds of Rh, Ir, Pd, Pt or Au with oxygen or a halogen, the gap in r²SCAN was typically 30 to 50% narrower than HSE06's, which may itself be too wide."], "caution": "The crystal's structure or ground state is in some doubt; see the notes after the results.", "values": {"sites": {"Na1": {"Vzz_1e21_V_per_m2": 0.75, "asymmetry": 0.23, "isotope": "23Na", "quadrupole_coupling_size_MHz": 1.9, "highest_NQR_line_MHz": 0.956}, "Na2": {"Vzz_1e21_V_per_m2": 0.72, "asymmetry": 0.14, "isotope": "23Na", "quadrupole_coupling_size_MHz": 1.81, "highest_NQR_line_MHz": 0.907}, "Hg": {"Vzz_1e21_V_per_m2": -34.4, "asymmetry": 0.08, "Vzz_axis": "towards a neighbouring F", "isotope": "201Hg", "quadrupole_coupling_size_MHz": 322, "highest_NQR_line_MHz": 161}, "Pd": {"Vzz_1e21_V_per_m2": null}, "F1": {"Vzz_1e21_V_per_m2": 12.3, "asymmetry": 0.1}, "F2": {"Vzz_1e21_V_per_m2": 11.7, "asymmetry": 0.18}, "F3": {"Vzz_1e21_V_per_m2": 14.4, "asymmetry": 0.02}, "F4": {"Vzz_1e21_V_per_m2": 12.8, "asymmetry": 0.14}, "F5": {"Vzz_1e21_V_per_m2": 12.5, "asymmetry": 0.07}, "F6": {"Vzz_1e21_V_per_m2": 13.7, "asymmetry": 0.31}}}, "structure": {"cell": {"a": 3.889, "b": 6.712, "c": 6.786, "alpha": 58.03, "beta": 74.56, "gamma": 81.89}, "sites": [["Na", "1a", 0, 0, 0], ["Na", "1a", 0.3791, 0.4335, 0.0823], ["Hg", "1a", 0.7613, -0.0234, 0.5673], ["Pd", "1a", 0.2555, 0.4845, 0.5981], ["F", "1a", 0.2235, 0.2506, 0.5075], ["F", "1a", 0.2711, 0.7047, 0.7047], ["F", "1a", 0.5076, 0.2492, 0.8442], ["F", "1a", 0.6199, 0.7973, 0.9426], ["F", "1a", 0.8719, 0.2134, 0.1977], ["F", "1a", 0.9803, 0.7219, 0.3719]], "relaxed_in": "r²SCAN", "starting_structure": "a calculated one from the Alexandria database"}, "ground_state": {"method": "r²SCAN", "program": "dft", "energy_above_hull_meV_per_atom": 47, "magnetic_order": "none"}, "notes_on_the_results": {"notes": ["In 10²¹ V/m², Vzz comes out as −29.1 (asymmetry 0.01) at Pd. That isn't given as a value, since it's what is left of large parts that cancel, on which our codes have disagreed.", "The remaining notes are on the crystal's structure and ground state.", "The crystal's relaxation moved far from the starting structure."]}, "run_times": {"this_property": ["r²SCAN single point with electric field gradients (10 atoms, 300 k-points): 6.3 min on 4 vCPUs (Intel Xeon)."]}}